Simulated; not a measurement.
{"formula": "InAlSb2", "space_group": "P-4m2", "property": "point defect", "of": {"defect": "Mg on Al's site"}, "method": {"name": "r²SCAN+rVV10 supercell at one k-point, searched from several starting structures in PBEsol, corrected for its size, and set against HSE06's band edges", "program": "VASP 6.6.1, with our DFT code for the band edges and the permittivity, and pydefect 0.10.1 for the correction", "known_error": "Twenty-four acceptors' levels were 0.26 eV from measured ones on average, and mostly too deep; formation energies were 0.5 eV off for Schottky and Frenkel pairs, nearly all in halides, and a like calculation of neutral oxygen vacancies was 0.8 eV off."}, "notes": ["Charges from +1 to −1 were calculated, in a supercell of 48 atoms whose images lie 11.8 Å apart. There, at one mean-value k-point, away from Γ, VASP relaxed eight defect structures with PBEsol, and then, with r²SCAN+rVV10, the best at each charge that the defect held. A relaxation stops, often at its first step in the second functional, once it is predicted to gain under 4 meV more in the first or 8 meV in the second, and that gain is counted. One that runs out of steps may have up to 50 meV left. The size correction (after Kumagai and Oba) uses a static permittivity of 13.5 to 13.8 by axis.", "Only the nearest neighbours are listed, so longer bonds may be left out.", "The remaining notes are on the crystal's structure and ground state.", "Without spin–orbit coupling, a narrow gap in r²SCAN+rVV10 of a compound of Sb, Te, Hg or Tl can be too wide as well as too narrow.", "With spin–orbit coupling a gap in r²SCAN+rVV10 is usually too narrow, so it needn't be nearer the real one than the gap without."], "caution": "Some of these results are doubtful; see the notes after them.", "values": {"host_band_gap_eV": 1.26, "stable_charges": [0, -1], "transition_levels": [{"charges": "0/-1", "above_valence_band_eV": 0.03, "below_conduction_band_eV": 1.23, "kind": "shallow acceptor"}], "formation_energy_with_fermi_level_at_valence_band_top_eV": {"0": 0.68, "-1": 0.71}, "formation_energy_with_fermi_level_in_mid_gap_eV": 0.08, "growth_for_these_energies": {"favours_the_defect": "most", "chemical_potentials_from_elements_at_0_K_eV": {"Mg": -0.82, "Al": -0.47}, "in_equilibrium_with": ["the phases into which the crystal would decompose, in its place", "elemental Sb", "solid AlSb from the Materials Project", "solid Mg₃Sb₂ from the Materials Project"]}}, "structure": {"cell": {"a": 4.476, "c": 6.34}, "sites": [["In", "1a", 0, 0, 0], ["Al", "1c", 0.5, 0.5, 0.5], ["Sb", "2g", 0, 0.5, 0.2669]], "relaxed_in": "r²SCAN+rVV10", "starting_structure": "a calculated one from the Materials Project"}, "ground_state": {"method": "r²SCAN+rVV10", "program": "our DFT code", "energy_above_hull_meV_per_atom": 8, "magnetic_order": "none"}, "notes_on_the_results": {"notes": ["Aligned by the mean electrostatic potential, HSE06's valence-band top lies 0.16 eV below r²SCAN+rVV10's, and its conduction-band bottom 0.10 eV above r²SCAN+rVV10's, whose gap is 0.99 eV with the supercell's settings. These values leave out spin–orbit coupling, which narrows the ground state's gap by 0.22 eV. Unless it is said below, a deep level stays put while those edges move, so its depth changes by that edge's shift.", "The level (0/−1) is shallow: no deeper state of its hole was found by a search that began in PBEsol, and a hydrogen-like model with a calculated band mass of 0.35 free-electron masses binds it by roughly 0.026 eV.", "At a charge of −1, it has 4 Sb at 2.77 Å, where Al had 4 Sb at 2.68 Å.", "These energies put the crystal 6 meV per atom above its competing phases of other formulas, which is within the functional's error, so it is taken as level with them, which narrows the chemical potentials' range or fixes them.", "With the Fermi level at the valence-band top, the formation energy is 1.40 eV at a charge of +1. By these runs that charge is never stable, and in a larger cell the defect may not keep it.", "With the Fermi level less than 0.55 eV below the conduction-band bottom its energy is below zero, so it would form until it had pushed the Fermi level back.", "The remaining notes are on the crystal's structure and ground state.", "The crystal lies 8 meV per atom above another structure of this formula, one from Alexandria in space group I-42d."]}, "run_times": {"this_property": ["Our DFT code, r²SCAN single point, 2 runs (4 atoms): 3 s (294 k-points) and 6 s (72 k-points) on 4 vCPUs.", "Our DFT code, r²SCAN single point with band energies, 3 runs (4 atoms): from 4 s (245 k-points, bands at 4 k-points) to 13 s (72 k-points, bands at 66 k-points) on 4 vCPUs (Intel Xeon), summing to 27 s.", "Our DFT code, HSE06 single point with band energies (4 atoms, 108 k-points, bands at 2 k-points): 17 s on 16 vCPUs (AMD EPYC).", "Our DFT code, r²SCAN DFPT Γ-point phonons, permittivity and Born charges with their ground state (4 atoms, 245 k-points, further k-points of its own for the field's response): 78 s on 4 vCPUs (Intel Xeon Platinum 8488C).", "pydefect, finite-size charge corrections, 8 runs: 2 to 3 s each on 4 vCPUs (AMD EPYC), summing to 17 s.", "Its runs, timed or not, include those on the perfect crystal, and any on an element, but not those behind its hull of competing phases."]}}